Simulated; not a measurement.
{"formula": "SnO2", "space_group": "Pnma", "property": "relaxed structure and formation energy", "method": {"name": "r²SCAN", "program": "dft", "known_error": "On oxides and halides in our tests, it missed measured formation enthalpies by 0.07 eV per atom and volumes by 1% on average. Its competing phases and elements may have used any of our builds. Put on one zero, their energies agreed within 0.13 meV per atom in nine of ten, but about one magnetic run in fifty ended in another state."}, "notes": ["A learned potential took the relaxation's first steps, and DFT finished it. No distortion of lower symmetry was looked for, except any that an order of spins or orbitals brings, so the crystal may be unstable against one.", "The values with spin–orbit coupling rest on a further run, with no atom moved. All the others leave it out.", "The hull is built from a list of measured and predicted phases of these elements, in the same method. Most of those were relaxed by a learned potential and then loosely by DFT, which in a few left the potential's cell as it was.", "A label such as Sn1 counts that element's sites, in the structure's order.", "The formation energy is relative to grey Sn and O₂ molecules.", "The gap of an oxide of Zn, Cd, In or tetravalent Sn in r²SCAN is often half the real one."], "values": {"formation_energy_eV_per_atom": -1.746, "energy_above_hull_meV_per_atom": 123, "cohesive_energy_eV_per_atom": 4.73, "band_gap_eV": 2.17, "gap_is_direct": true, "least_direct_gap_eV": 2.17, "density_g_per_cm3": 6.11, "volume_Å3_per_atom": 13.65, "magnetic_order": "none", "formation_energy_with_spin_orbit_eV_per_atom": -1.739, "band_gap_with_spin_orbit_eV": 2.17, "least_direct_gap_with_spin_orbit_eV": 2.17, "dimensions_of_bonding": 3, "is_polar": false, "nearest_neighbours_Å": {"Sn–O": 2.05}, "neighbours": {"Sn1": "6 O at 2.05 to 2.11 Å [SnO₆ octahedron, angles 79 to 101°]", "Sn2": "6 O at 2.06 to 2.10 Å [SnO₆ octahedron, angles 79 to 100°]", "O1": "3 Sn (2 at 2.07 and 1 at 2.11 Å)", "O2": "3 Sn (1 at 2.06 and 2 at 2.09 Å)", "O3": "3 Sn (2 at 2.07 and 1 at 2.10 Å)", "O4": "3 Sn (1 at 2.05 and 2 at 2.08 Å)"}, "shortest_distances_of_other_pairs_Å": {"Sn–Sn": 3.19}, "lowest_mixture_of_other_formulas": [{"formula": "Sn2O3", "space_group": "R-3", "share_of_atoms": 0.833, "formation_energy_eV_per_atom": -1.62, "structure_is_from": "OQMD"}, {"formula": "O2", "space_group": "C2/m", "share_of_atoms": 0.167, "formation_energy_eV_per_atom": -0.028, "structure_is_from": "the Materials Project"}], "energy_above_that_mixture_meV_per_atom": -391}, "measured": ["Measured on SnO2 (phase not stated): band gap 3.5 eV (before swift heavy ion irradiation).", "Measured on SnO2 (P42/mnm): band gap 3.47 eV (298 K).", "Measured on SnO2 (rutile, P42/mnm): band gap 3.6 eV (direct, low temperature).", "Measured on SnO2 (rutile, P42/mnm): band gap 3.7 eV (0 K).", "Measured on SnO2 (P42/mnm): band gap 3.7 eV (n-type).", "Measured on SnO2 (P42/mnm): cohesive energy 4.7714 eV per atom (enthalpy of atomisation at 298.15 K).", "Measured on SnO2 (P42/mnm): cohesive energy 4.76 eV per atom (heats of formation).", "Measured on SnO2 (tetragonal, P42/mnm): cohesive energy 4.7372 eV per atom (0 K).", "Measured on SnO2 (tetragonal, P42/mnm): density 6950 kg/m³ (293 K).", "Measured on SnO2 (cassiterite, P42/mnm): density 6.9 g/cm³ (specific gravity).", "Measured on SnO2 (P42/mnm): density 6.99 g/cm³.", "Measured on SnO2 (rutile, P42/mnm): formation enthalpy -138.8 kcal/mol.", "Measured on SnO2 (tetragonal, P42/mnm): formation enthalpy -580.7 kJ/mol (298 K).", "Measured on SnO2 (P42/mnm): volume 11.92 Å³/atom (diffraction)."], "structure": {"cell": {"a": 9.169, "b": 3.186, "c": 11.218}, "sites": [["Sn", "4c", 0.0593, 0.25, 0.1148], ["Sn", "4c", 0.0798, 0.25, 0.6058], ["O", "4c", 0.0752, 0.25, 0.9272], ["O", "4c", 0.2986, 0.25, 0.6481], ["O", "4c", 0.3838, 0.25, 0.9913], ["O", "4c", 0.4774, 0.25, 0.2148]], "relaxed_in": "r²SCAN", "before_relaxation": {"source": "a calculated one from the Materials Project", "space_group": "Pnma", "cell": {"a": 9.335, "b": 3.225, "c": 11.354}, "sites": [["Sn", "4c", 0.0524, 0.25, 0.117], ["Sn", "4c", 0.0874, 0.25, 0.6027], ["O", "4c", 0.079, 0.25, 0.9288], ["O", "4c", 0.3046, 0.25, 0.6478], ["O", "4c", 0.3843, 0.25, 0.9869], ["O", "4c", 0.4664, 0.25, 0.2139]]}}, "notes_on_the_results": {"notes": ["Through its 6 O, each Sn shares edges with 4 Sn, and corners with 4 Sn (Sn–O–Sn 124 to 130°).", "The crystal lies 123 meV per atom above another structure of this formula, one from the Materials Project in space group P4_2/mnm. That structure has a formation energy of −1.869 eV per atom and 12.1 Å³ per atom, and is listed with 6 atoms in its primitive cell. On its own mesh of k-points, that structure's gap is 1.8 eV in r²SCAN.", "No moments survive from a start with parallel spins.", "The band gap is direct, at Γ. The valence bands are as high at a point near k = (0, 0.1, 0), to within 0.01 eV. Here k is in the reciprocal axes of the conventional cell."]}, "run_times": {"relaxation_and_ground_state": ["The learned potential PET-MAD, first guess at the structure, which DFT may not use (24 atoms): 10 s on 4 vCPUs (Intel Xeon).", "r²SCAN single point, 3 runs (24 atoms): from 12 s (20 k-points) to 43 s (120 k-points) on 4 vCPUs (Intel Xeon), summing to 90 s.", "r²SCAN relaxation (24 atoms, 32 k-points, 5 steps): 13 s on 16 vCPUs (Intel Xeon).", "r²SCAN single point with band energies (24 atoms, 32 k-points, bands at 65 k-points): 10 s on 16 vCPUs (Intel Xeon).", "r²SCAN single point with band energies (24 atoms, 32 k-points, bands at 11 k-points): 22 s on 4 vCPUs (Intel Xeon).", "r²SCAN+SOC single point with band energies (24 atoms, 20 k-points, bands at 14 k-points): 14 s on 16 vCPUs (Intel Xeon).", "Together these used 18 vCPU-minutes."]}}